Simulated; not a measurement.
{"formula": "La2Ni2In", "space_group": "P4/mbm", "property": "Bader charges", "method": {"name": "r²SCAN, with Bader's analysis of the density", "program": "our DFT code", "known_error": "In our tests on over 100 crystals, our DFT code's and VASP's mean charges of an element differed by 0.01 e in the median, and by about 0.3 e at most, in perchlorates, where our DFT code's match a calculation with all the electrons."}, "notes": ["A Bader charge is not an oxidation state: in a salt it's usually smaller, and in an alloy it also counts how the atoms share the space.", "Our own script averages the atoms' charges, and gives any maximum of the density on a bond between two like atoms of a non-metal or metalloid to those atoms.", "Electrons between the atoms, as in an electride, count as an atom's unless the density has a maximum there.", "The remaining notes are on the crystal's structure and ground state.", "A real form can lie above another if it is made at high pressure or temperature. DFT can also misrank two forms, as r²SCAN puts rutile above anatase, and hcp Co above bcc."], "values": {"mean_charges_e": {"La": 1.26, "Ni": -0.94, "In": -0.64}, "mean_basin_volumes_Å3": {"La": 22.6, "Ni": 19.7, "In": 28.3}}, "structure": {"cell": {"a": 7.615, "c": 3.889}, "sites": [["La", "4g", 0.1779, 0.6779, 0], ["Ni", "4h", 0.3834, 0.8834, 0.5], ["In", "2b", 0, 0, 0.5]], "relaxed_in": "r²SCAN", "starting_structure": "a calculated one from the Materials Project"}, "ground_state": {"method": "r²SCAN", "program": "our DFT code", "energy_above_hull_meV_per_atom": 16, "magnetic_order": "none"}, "notes_on_the_results": {"notes": ["The remaining notes are on the crystal's structure and ground state.", "The crystal's relaxation began in space group Pbam with 10 atoms in the primitive cell, and ended within 0.03 Å of the higher symmetry of space group P4/mbm.", "The crystal lies 16 meV per atom above another structure of this formula, one built by analogy with a form of Sm₂Ni₂In, in space group Cmmm."]}, "run_times": {"this_property": ["Our DFT code, r²SCAN single point with Bader charges (10 atoms, 400 k-points): 29 s on 4 vCPUs (AMD EPYC)."]}}